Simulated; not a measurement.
{"formula": "V3WTe7Se", "space_group": "R3m", "property": "relaxed structure and formation energy", "method": {"name": "r²SCAN+rVV10", "program": "our DFT code", "known_error": "On layered crystals in our tests, it missed measured formation enthalpies by 0.08 eV per atom and volumes by 1.9% on average. Its competing phases and elements may have used any of our builds. Put on one zero, their energies agreed within 0.13 meV per atom in nine of ten, but about one magnetic run in fifty ended in another state."}, "notes": ["A learned potential took the relaxation's first steps, and DFT finished it. No distortion of lower symmetry was looked for, except any that an order of spins or orbitals brings, so the crystal may be unstable against one.", "The values with spin–orbit coupling rest on a further run, with no atom moved and the spins started along c. All the others leave it out. In our tests on six compounds, our DFT code and VASP differed by 0.01 eV per atom on average in the coupling's effect on the formation energy.", "The hull is built from a list of measured and predicted phases of these elements, in the same method. Most of those were relaxed by a learned potential and then loosely by DFT, which in a few left the potential's cell as it was.", "In our tests the cohesive energies of 22 transition metals missed by 0.4 eV per atom on average, and a compound carries its elements' errors in proportion.", "The states at the Fermi level are averaged over about 0.1 eV.", "A label such as V1 counts that element's sites, in the structure's order.", "The formation energy is relative to bcc V, bcc W, trigonal Te and trigonal Se.", "Our list of phases has no other structure of this formula, so none was compared.", "Without a U, r²SCAN+rVV10 can turn an insulating sulfide or selenide with moments into a metal, as r²SCAN did GaV₄S₈ in our tests, though most such metals had no gap in HSE06 either.", "r²SCAN+rVV10 can give a metal moments that are too large, or that the real one lacks, and can choose the wrong order."], "caution": "Some of these results are doubtful; see the notes after them.", "structure": {"cell": {"a": 3.565, "c": 82.551}, "sites": [["V", "3a", 0, 0, 0], ["V", "3a", 0, 0, 0.2481], ["V", "3a", 0, 0, 0.5042], ["W", "3a", 0, 0, 0.7525], ["Te", "3a", 0, 0, 0.0642], ["Te", "3a", 0, 0, 0.1075], ["Te", "3a", 0, 0, 0.3122], ["Te", "3a", 0, 0, 0.3545], ["Te", "3a", 0, 0, 0.6032], ["Te", "3a", 0, 0, 0.8164], ["Te", "3a", 0, 0, 0.8586], ["Se", "3a", 0, 0, 0.564]], "relaxed_in": "r²SCAN+rVV10", "before_relaxation": {"source": "a calculated one, made by putting other elements into a structure from the Materials Project or the Crystallography Open Database and relaxing it with the learned potential PET-OMat", "space_group": "R3m", "cell": {"a": 3.563, "c": 86.008}, "sites": [["V", "3a", 0, 0, 0], ["V", "3a", 0, 0, 0.2497], ["V", "3a", 0, 0, 0.5054], ["W", "3a", 0, 0, 0.7515], ["Te", "3a", 0, 0, 0.0638], ["Te", "3a", 0, 0, 0.106], ["Te", "3a", 0, 0, 0.3129], ["Te", "3a", 0, 0, 0.3538], ["Te", "3a", 0, 0, 0.6041], ["Te", "3a", 0, 0, 0.8182], ["Te", "3a", 0, 0, 0.8592], ["Se", "3a", 0, 0, 0.5659]]}}, "values": {"formation_energy_eV_per_atom": -0.376, "energy_above_hull_meV_per_atom": 125, "cohesive_energy_eV_per_atom": 4.0, "band_gap_eV": 0.0, "states_at_fermi_level_per_eV_per_atom": 0.11, "unenhanced_sommerfeld_coefficient_mJ_per_K2_per_mol_of_atoms": 0.26, "density_g_per_cm3": 7.18, "volume_Å3_per_atom": 25.24, "magnetic_order": "ferrimagnetic", "kind_of_order_is_decided_in_this_method": false, "net_moment_μB_per_formula_unit": 1.0, "formation_energy_with_spin_orbit_eV_per_atom": -0.366, "band_gap_with_spin_orbit_eV": 0.0, "states_at_fermi_level_with_spin_orbit_per_eV_per_atom": 0.12, "dimensions_of_bonding": 2, "is_polar": true, "nearest_neighbours_Å": {"V–Se": 2.51, "V–Te": 2.7, "W–Te": 2.73}, "neighbours": {"V1 and V3": "6 Te at 2.70 Å [VTe₆ trigonal prism]", "V2": "3 Se at 2.51 Å and 3 Te at 2.73 Å [VSe₃Te₃ trigonal prism]", "W": "6 Te at 2.73 Å [WTe₆ trigonal prism]", "Te1 and Te2": "3 W at 2.73 Å", "Te3, Te4, Te6 and Te7": "3 V at 2.70 Å", "Te5": "3 V at 2.73 Å", "Se": "3 V at 2.51 Å"}, "shortest_distances_of_other_pairs_Å": {"V–V": 3.56, "W–W": 3.56}, "lowest_mixture_of_other_formulas": [{"formula": "VTe2", "space_group": "Pa-3", "share_of_atoms": 0.75, "formation_energy_eV_per_atom": -0.547, "structure_is_by_analogy": true}, {"formula": "WSe2", "space_group": "P6_3/mmc", "share_of_atoms": 0.125, "formation_energy_eV_per_atom": -0.614, "structure_is_from": "the Materials Project"}, {"formula": "WTe2", "space_group": "Pmn2_1", "share_of_atoms": 0.125, "formation_energy_eV_per_atom": -0.115, "structure_is_from": "the Materials Project"}], "energy_above_that_mixture_meV_per_atom": 125}, "notes_on_the_results": {"notes": ["Through their 6 Te, V1 and V3 each share edges with 6 V. Through its 3 Te and 3 Se, V2 shares edges with 6 V. Through its 6 Te, W shares edges with 6 W.", "The strongest bonds, judged by their lengths, form layers, and the shortest contact between those is Te–Se at 3.80 Å.", "The magnetic order is undecided, since the lowest states are too close to rank with confidence.", "The V ions lie on a symmetry axis and, by a rough count from the net moment, may have their d level partly filled, and no run started from a Jahn–Teller distortion that alternates from ion to ion. So r²SCAN+rVV10 could have missed a gap that needs such a distortion, or an order of the orbitals or charges.", "It has no gap, as the valence and conduction bands overlap, by at least 0.46 eV.", "With spin–orbit coupling it has no gap, as the valence and conduction bands, of both spins together, overlap by at least 0.35 eV. Without it there is none, as they overlap by at least 0.46 eV. The two overlaps come from different k-points, so a change in them needn't all be the coupling's."]}, "run_times": {"relaxation_and_ground_state": ["The learned potential PET-OMat, first guess at the structure, which DFT may not use (12 atoms): 7 s on 4 vCPUs (Intel Xeon).", "Our DFT code, r²SCAN+rVV10 single point, 2 runs (12 atoms): 23 s (169 k-points, light settings) and 24 s (49 k-points, spin-polarised) on 4 vCPUs (AMD EPYC).", "Our DFT code, r²SCAN+rVV10 single point, 21 runs (spin-polarised, light settings): from 6 s (12 atoms, 169 k-points) to 3.7 min (48 atoms, 64 k-points) on 16 vCPUs (AMD EPYC), summing to 19 min.", "Our DFT code, r²SCAN+rVV10 relaxation, 5 runs (spin-polarised): from 29 s (12 atoms, 121 k-points, 6 steps) to 82 s (24 atoms, 196 k-points, 4 steps) on 16 vCPUs (AMD EPYC), summing to 3.9 min.", "Our DFT code, r²SCAN+rVV10 single point with band energies, 4 runs (12 atoms, 392 k-points, spin-polarised): from 24 s (bands at 11 k-points) to 54 s (bands at 86 k-points) on 16 vCPUs (AMD EPYC), summing to 2.4 min.", "Our DFT code, r²SCAN+rVV10 single point with density of states (12 atoms, 64 k-points, 512-point k-mesh for the density of states, spin-polarised): 19 s on 16 vCPUs (AMD EPYC).", "Our DFT code, r²SCAN+rVV10+SOC single point with density of states (12 atoms, 64 k-points, 512-point k-mesh for the density of states): 63 s on 16 vCPUs (AMD EPYC).", "Our DFT code, r²SCAN+rVV10+SOC single point with band energies (12 atoms, 64 k-points, bands at 16 k-points): 38 s on 16 vCPUs (AMD EPYC).", "Together these used 7.3 vCPU-hours."]}}